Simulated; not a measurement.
{"formula": "Mg4IrGa", "space_group": "I4/mcm", "property": "electric field gradients and quadrupole couplings", "method": {"name": "r²SCAN", "program": "our DFT code", "known_error": "In our tests on 74 crystals, 83 quadrupole couplings of various elements lay typically 10% from the measured ones, and within 25% four times in five, though small ones can be far off."}, "notes": ["The gradients are for atoms at rest. Vzz is the tensor's principal value of largest size. A coupling is the size of eQVzz/h, for the isotope's tabulated quadrupole moment Q (Stone, IAEA, INDC(NDS)-0833, 2021). The gradients are calculated with harder PAW data than usual, which can change the gradients at elements other than Ir by about a tenth.", "Spin–orbit coupling is left out, which can move the gradients at and beside Ir. In our tests it moved some heavy elements' by next to nothing, and Bi's in Bi₂Se₃ by over half.", "The gradient at Ir is less sure than the known error says. In our repeats of gradients over 0.3 × 10²¹ V/m² that passed our other checks, our DFT code's and VASP's sizes differed by over a quarter at 17 of 48 sites of Ni and 12 of 44 of Ir, against 4% of all others."], "caution": "Some of these results are doubtful; see the notes after them.", "structure": {"cell": {"a": 6.557, "c": 10.737}, "sites": [["Mg", "16l", 0.1711, 0.6711, 0.1388], ["Ir", "4a", 0, 0, 0.25], ["Ga", "4c", 0, 0, 0]], "relaxed_in": "r²SCAN", "starting_structure": "a calculated one from the Alexandria database"}, "values": {"sites": {"Mg": {"Vzz_1e21_V_per_m2": 2.47, "asymmetry": 0.72, "isotope": "25Mg", "quadrupole_coupling_size_MHz": 11.9, "highest_NQR_line_MHz": 3.3}, "Ga": {"Vzz_1e21_V_per_m2": -8.74, "asymmetry": 0.0, "isotope": "69Ga", "quadrupole_coupling_size_MHz": 36.1, "highest_NQR_line_MHz": 18.1}}}, "ground_state": {"method": "r²SCAN", "program": "our DFT code", "energy_above_hull_meV_per_atom": 69, "magnetic_order": "none"}, "notes_on_the_results": {"notes": ["At Ir, a coarser mesh of k-points changes the gradient by 14%.", "By Löwdin's projections, Ir's d orbitals hold 8.69 electrons, and dxy + dx²−y² − (dxz + dyz)/2 − dz² is +0.26, with z along the axis of Vzz. These counts move charge from anions to cations, so they compare only between sites with like neighbours, and to about 0.03 electron. A positive imbalance makes Vzz more positive, but uneven p orbitals, which aren't counted, often outweigh it.", "At Mg and Ga, a coarser mesh of k-points may change the gradient by up to a quarter, or by 0.04 × 10²¹ V/m² where it is small."]}, "run_times": {"this_property": ["Our DFT code, r²SCAN single point with electric field gradients (12 atoms, 800 k-points, 800 eV cutoff): 42 s on 16 vCPUs (AMD EPYC).", "Our DFT code, r²SCAN single point with electric field gradients (12 atoms, 432 k-points, 800 eV cutoff): 53 s on 4 vCPUs (AMD EPYC).", "Our DFT code, r²SCAN single point (12 atoms, 432 k-points): 21 s on 4 vCPUs (AMD EPYC).", "Together these used 16 vCPU-minutes."]}}